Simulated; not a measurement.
{"formula": "Ni2IrS4", "space_group": "Imma", "property": "band gap", "method": {"name": "HSE06, without phonons or spin–orbit coupling", "program": "dft", "known_error": "In our tests HSE06 left no gap in two magnets that are measured to have one of about 1 eV or more."}, "notes": ["The calculation keeps the crystal's symmetry, so it could miss a gap that needs orbitals or charges to order, or atoms to pair.", "An atomic sphere holds only a third to three quarters of a 4d or 5d ion's spin.", "The remaining notes are on the crystal's structure and ground state.", "Without a U, r²SCAN can turn an insulating sulfide or selenide with moments into a metal, as r²SCAN did GaV₄S₈ in our tests, though most such metals had no gap in HSE06 either.", "r²SCAN can give a metal moments that are too large, or that the real one lacks, and can choose the wrong order."], "caution": "Some of these results are doubtful; see the notes after them.", "values": {"band_gap_eV": 0.0, "sizes_of_the_largest_moments_within_atomic_spheres_μB": {"Ni": 1.34, "Ir": 0.17, "S": 0.12}}, "structure": {"cell": {"a": 6.707, "b": 6.888, "c": 9.571}, "sites": [["Ni", "4c", 0.25, 0.25, 0.25], ["Ni", "4e", 0, 0.25, 0.6282], ["Ir", "4a", 0, 0, 0], ["S", "8h", 0, 0.0157, 0.2461], ["S", "8i", 0.2378, 0.25, 0.0093]], "relaxed_in": "r²SCAN", "starting_structure": "a calculated one from the Alexandria database"}, "ground_state": {"method": "r²SCAN", "program": "dft", "energy_above_hull_meV_per_atom": 6, "band_gap_eV": 0.0, "band_gap_with_spin_orbit_eV": 0.0, "magnetic_order": "ferrimagnetic", "kind_of_order_is_decided_in_this_method": false}, "notes_on_the_results": {"notes": ["It isn't counted as a half-metal in HSE06: the majority spin has a gap of 1.62 eV, but the Fermi level lies at or beyond its lower edge.", "HSE06's run for the gap ends with other moments than the ground state's: the net moment per formula unit goes from 0.50 to 0.98 μB.", "The remaining notes are on the crystal's structure and ground state.", "The magnetic order is undecided, since the lowest states are too close to rank with confidence."]}, "run_times": {"this_property": ["HSE06 single point with band energies, 2 runs (14 atoms, 4×4×4 k-mesh, bands at 6 k-points, spin-polarised): 80 to 90 s each on 16 vCPUs (AMD EPYC).", "PBEsol+U single point, 7 runs (14 atoms, 16 k-points, spin-polarised): 7 to 24 s each on 4 vCPUs (AMD EPYC), summing to 1.7 min.", "PBEsol+U search for the lowest filling of the orbitals (14 atoms, 16 k-points, spin-polarised, light settings): 17 s on 4 vCPUs (AMD EPYC).", "Together these used 53 vCPU-minutes."]}}